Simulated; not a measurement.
{"step": "Ni(dmap)2* → Ni(CH3N(CH3)CH2C(CH3)O)(dmap)* + H*", "covered_by": "Ni*, 36 in the cell, or 21.9 a nm²", "abbreviations": {"dmap": "1-dimethylamino-2-propoxide, C5H12NO"}, "face": "NiAl(110)", "about": "Part of a network of reactions for the thermal atomic layer deposition of NiAl on itself. The slab was cut from the crystal at rev-vdW-DF2's lattice (a = 2.881 Å), and is 6.2 Å thick, with its lowest 50% of atoms held and Al and Ni outermost. In rev-vdW-DF2 it had the lowest surface energy of 8 endings of 5 low-index faces that aren't polar, each in its smallest cell, at chemical potentials midway between those of the film's equilibria with its two neighbouring solids. In rev-vdW-DF2's tests of this slab with Cl, CO and an adatom, a finer k-mesh than the energies' moved an energy of adsorption by up to 0.02 eV (1.2%), a wider cell (where the site was the same) by 0.01 eV (1.1%), and more held layers by 0.04 eV (2.9%), where the percentages are of those energies' mean size.", "method": "Plane-wave PAW DFT in our DFT code. rev-vdW-DF2 made the structures and vibrations, from starts that learned potentials proposed, and r²SCAN+rVV10, optB88-vdW and RPBE are single points on those structures. optB88-vdW is close kin to rev-vdW-DF2, so their agreement shows little. RPBE has no dispersion, so it binds large fragments too weakly, to the slab and to each other. A star marks what is adsorbed. Energies are electronic, with no zero-point energy unless they say so. PET-MAD ran with D3 dispersion. The slab is Al56Ni56, with its lowest 56 atoms held, in a cell of 1.64 nm² by 27.5 Å, with a dipole correction. Its k-mesh is 2×2 shifted for structures and 3×3 for energies, which are extrapolated from a Gaussian smearing of 0.2 eV. Each energy had a search for lower electronic states. rev-vdW-DF2's also tested for a magnet, and the other methods have spin only where it found one. In a bond or a structure the slab's atoms are marked (s) and the layer's (l), and z is from the slab's highest atom under the layer alone. Atoms count as bonded within 1.22 times the sum of their covalent radii plus 0.1 Å, and hollows of different stacking aren't told apart. Wavenumbers are with the slab held still, so by the reduced mass the stretch of a bond to one of its atoms is too low, by up to about half where that atom is much the lighter. The layer is held still too, so the stretch of a heavy atom's bond to one of its light atoms can be several times too low. The layer serves as the surface. Its atoms stay near their places in the lowest arrangement found in which all touch the slab, and none of the slab's moves by over about 1.8 Å. Each energy is taken against that layer alone. Whatever the equation names is added to the whole layer. Whether such a layer would form, or last at a process's temperature, isn't tested here. Each reactant and product is at its lowest found, in a cell of its own with the whole layer.", "the_layer_alone_in_rev-vdW-DF2": {"copies_by_their_bonds": {"Ni to 2 Al and 1 Ni": 16, "Ni to 2 Al and 2 Ni": 6, "Ni to 1 Al": 6, "Ni to 1 Al and 2 Ni": 4, "Ni to 1 Ni": 4}, "contacts_of_bonding_length_between_copies": {"Ni–Ni": 108}}, "search": "The learned potential PET-MAD began 18 scans and 40 guesses with the bonds half made, and refined the lowest. DFT tried 3 of its lowest paths, and a lower one may exist. Moves between sites are taken to be faster than the step.", "known_errors": ["Against 15 barriers of small molecules on Ru, Rh, Ir and NiAl, derived from measurements (three are those of functionals that match molecular beams, one of them RPBE), the mean absolute error was 0.41 eV (46% of the mean size) in rev-vdW-DF2, 0.50 (55%) in r²SCAN+rVV10, 0.35 (39%) in optB88-vdW and 0.16 (18%) in RPBE. On average rev-vdW-DF2 put the 7 from the gas 0.56 eV (77%) too low, the 5 splittings on the surface 0.29 eV (31%) too low and the 3 recombinations 0.28 eV (22%) too high. In rev-vdW-DF2, 29 differences between them of over 0.2 eV (0.87 on average) were 58% off, and 86% had the right sign. So rev-vdW-DF2 missed our pass mark (0.2 eV and 25%, with differences under 50% off and 85% right in sign). RPBE met it. Trends between faces are barely tested. No measured case had a halogen, a precursor or a large ligand, or was on Mo or a silicide.", "In all 26 whole reactions that were checked against tabulated enthalpies (of metal halides, carbonyls and RuO₄), all four methods put the way from the gaseous precursor to the film too far uphill, by a mean 1.6 to 1.9 eV a molecule (47% to 57% of the mean size). Their spread doesn't show this error, and how it's shared among the steps is unknown.", "That check is of clean faces. Among spectators only two values were checked, water's binding among O on Ru and CO's barrier to burning among O on Rh (with 0.44 of a layer, against the measured 0.5), and the mean absolute error was 0.18 eV (20% of the mean size) in rev-vdW-DF2, 0.33 (37%) in r²SCAN+rVV10, 0.18 (21%) in optB88-vdW and 0.27 (30%) in RPBE. These are too few for a pass.", "A lower arrangement may exist. A fragment that is no step's reactant has seldom had such a start.", "Of 161 random states and tops on covered faces, a search twice as long from another seed found one lower by over 0.1 eV for 29 (18%), by 1.12 eV at most, and only a higher one for 25. It found one for 1 of the 2 that had none.", "In 14 random cases with no spin in the narrower cells, VASP's r²SCAN+rVV10 gave the saddles' heights over their two ends within 0.008 eV of this program's on average (1.0% of their mean size), and 0.04 eV at worst."], "outcome": "The top is a saddle that was converged on DFT's forces, with a negative curvature along its mode. DFT relaxations from its two sides gave the structures before and after it. Those could stop at 0.05 eV/Å, so either may be a shelf and no true minimum.", "top_above_the_reactants_eV": {"covered": {"rev-vdW-DF2": 0.82, "r²SCAN+rVV10": 1.05, "optB88-vdW": 0.92, "RPBE": 0.89, "range": "0.23 eV, 25% of their mean size (0.23 eV without RPBE)"}, "clean": {"rev-vdW-DF2": 1.31, "r²SCAN+rVV10": 1.27, "optB88-vdW": 1.44, "RPBE": 1.71}}, "top_above_the_free_molecule_eV": {"covered": {"rev-vdW-DF2": -1.96, "r²SCAN+rVV10": -2.6, "optB88-vdW": -2.1, "RPBE": 0.38, "range": "2.98 eV, 169% of their mean size (0.64 eV without RPBE)", "signs": "differ, but only by RPBE's"}, "clean": {"rev-vdW-DF2": -0.71, "r²SCAN+rVV10": -1.22, "optB88-vdW": -0.9, "RPBE": 1.42}}, "rise_of_the_top_from_the_clean_face_eV": {"rev-vdW-DF2": -1.24, "r²SCAN+rVV10": -1.38, "optB88-vdW": -1.21, "RPBE": -1.04, "range": "0.34 eV, 28% of their mean size (0.17 eV without RPBE)", "signs": "agree"}, "rates": {"about": "By transition-state theory, at kT/h over the highest in free energy of the top and the two sides, with no tunnelling, diffusion or count of equivalent paths. Where two fragments meet, a constant is per site, and is to be multiplied by both coverages. The adsorbate's atoms vibrate harmonically on a rigid slab, with imaginary modes and those under 50 cm⁻¹ raised to that, which understates the entropy of what is loosely bound. They leave out the layer's own vibrations and the entropy of its arrangements. The products apart have no energy here, so no rise to them is counted.", "°C": [200, 300, 400], "forward": {"rev-vdW-DF2_zero_point_change_to_the_top_eV": -0.19, "rev-vdW-DF2_prefactor_over_the_top_at_300_°C_per_s": "1.5e+13", "log10_rate_constant_per_s": {"rev-vdW-DF2": [6.4, 7.6, 8.5], "r²SCAN+rVV10": [3.9, 5.6, 6.8], "optB88-vdW": [5.2, 6.7, 7.7], "RPBE": [5.5, 6.9, 7.9], "range": [2.5, 2.0, 1.7], "range_without_RPBE": [2.5, 2.0, 1.7]}}, "from_the_gas": {"about": "Of an ideal gas that is trapped at every collision, and then either leaves or takes this step, on 15 sites a nm².", "collisions_per_site_and_s_at_10_Pa": [5000.0, 4500.0, 4200.0], "log10_chance_per_collision": {"rev-vdW-DF2": [0.0, 0.0, 0.0], "r²SCAN+rVV10": [0.0, 0.0, 0.0], "optB88-vdW": [0.0, 0.0, 0.0], "RPBE": [-7.3, -6.7, -6.3], "range": [7.3, 6.7, 6.3], "range_without_RPBE": [0.0, 0.0, 0.0]}}}, "in_rev-vdW-DF2": {"apart": {"Ni(dmap)2*": "Ni to 2 Ni; O to 2 Ni (×2)"}, "along_the_path": {"before": {"eV_against_the_top_on_the_structures_mesh": -0.62, "parting_C25–H26_Å": 1.11, "bonded": "Ni to 2 Ni; O to 1 Ni (×2)"}, "top": {"eV_against_the_top_on_the_structures_mesh": 0.0, "parting_C25–H26_Å": 1.56, "bonded": "Ni to 3 Ni; O to 1 Ni (×2); C to 1 Ni; H to 1 Ni"}, "after": {"eV_against_the_top_on_the_structures_mesh": -0.34, "parting_C25–H26_Å": 2.34, "bonded": "Ni to 1 Ni; O to 1 Ni (×2); C to 1 Ni; H to 3 Ni"}}, "at_the_top": {"bonds_to_the_slab_Å": {"Ni1–Ni(l)": [2.54, 2.73, 2.75], "O8–Ni(l)": [1.88], "C25–Ni(l)": [2.2], "H26–Ni(l)": [1.54], "O27–Ni(l)": [1.9]}, "own_bonds_Å": {"C2–C6": 1.52, "Ni1–O8": 1.89, "C6–O8": 1.44, "C6–C9": 1.52, "Ni1–N12": 2.31, "C9–N12": 1.48, "N12–C13": 1.47, "N12–C17": 1.47, "C21–C25": 1.52, "Ni1–O27": 1.9, "C25–O27": 1.39, "C25–C28": 1.55, "Ni1–N31": 2.21, "C28–N31": 1.48, "N31–C32": 1.47, "N31–C36": 1.48}, "bader_charge_e": -0.2, "bader_charges_e": {"Ni1": 0.75, "C2": 0.01, "C6": 0.48, "O8": -1.0, "C9": 0.29, "N12": -0.94, "C13": 0.32, "C17": 0.29, "C21": 0.01, "C25": 0.44, "O27": -1.04, "C28": 0.29, "N31": -0.93, "C32": 0.32, "C36": 0.3}, "work_function_eV": {"the_layer_alone": 5.33, "with_it": 3.67}, "moment_of_the_cell_μB": {"the_layer_alone": 5.74, "with_it": 5.61}, "wavenumbers_cm-1": "822i 45 52 62 73 78 95 107 112 125 130 138 167 168 176 197 204 210 227 228 242 261 274 282 307 315 325 362 373 379 405 419 429 443 468 483 503 522 524 582 629 785 823 825 839 892 900 907 927 983 997 1002 1008 1011 1044 1068 1075 1077 1084 1114 1125 1143 1156 1166 1172 1227 1232 1251 1272 1283 1296 1344 1347 1355 1355 1376 1386 1393 1398 1406 1410 1414 1417 1418 1421 1423 1426 1427 1432 1436 1445 1459 1465 1774 2850 2857 2864 2869 2877 2878 2883 2889 2906 2912 2915 2938 2954 2956 2987 2997 3002 3007 3018 3019 3023 3055 3064", "structure_Å": "Ni1 0.00 0.00 4.24; C2 3.32 2.26 5.32; H3 3.98 2.20 6.19; H4 3.91 2.09 4.41; H5 2.89 3.28 5.26; C6 2.20 1.24 5.43; H7 1.68 1.39 6.40; O8 1.21 1.44 4.41; C9 2.71 -0.20 5.35; H10 3.48 -0.40 6.12; H11 3.17 -0.34 4.36; N12 1.57 -1.14 5.48; C13 1.22 -1.33 6.90; H14 0.33 -1.97 6.97; H15 2.06 -1.83 7.44; H16 1.02 -0.37 7.39; C17 1.92 -2.45 4.93; H18 2.75 -2.92 5.50; H19 1.05 -3.12 4.96; H20 2.25 -2.35 3.88; C21 -3.25 -2.31 5.19; H22 -2.88 -2.28 6.23; H23 -3.06 -3.32 4.79; H24 -4.34 -2.14 5.21; C25 -2.56 -1.23 4.37; H26 -3.26 -0.84 3.03; O27 -1.20 -1.47 4.21; C28 -2.82 0.22 4.83; H29 -3.03 0.86 3.96; H30 -3.70 0.26 5.49; N31 -1.63 0.81 5.49; C32 -1.58 0.40 6.90; H33 -0.72 0.86 7.40; H34 -2.50 0.72 7.43; H35 -1.50 -0.69 6.98; C36 -1.67 2.28 5.43; H37 -2.55 2.68 5.98; H38 -1.74 2.61 4.38; H39 -0.75 2.69 5.86; Ni(l) 0.38 -0.33 1.54; Ni(l) 1.61 1.46 2.58; Ni(l) -0.89 1.44 2.34; Ni(l) -3.18 -2.30 2.55; Ni(l) -0.66 -2.33 2.60"}}, "notes": ["Ni(dmap)2* is bound differently on the clean face (O to 1 Al (×2)), so the two faces' values are of unlike states.", "The top's structure and vibrations were found without spin. Its single point has spin, which lowers it by 0.04 eV in rev-vdW-DF2.", "The two faces' tops are bound in unlike ways, so their difference includes a change of path."], "doubts": ["Some of these results are doubtful; see the notes after them."], "notes_on_the_results": {"doubts": ["Ni(dmap)2* has a moment in r²SCAN+rVV10 and RPBE that differs from rev-vdW-DF2's by over 2 μB, so that energy may include the slab's own magnetism.", "The top has a moment in r²SCAN+rVV10 and RPBE that differs from rev-vdW-DF2's by over 2 μB, so that energy may include the slab's own magnetism.", "The layer alone has a moment in r²SCAN+rVV10 and RPBE that differs from rev-vdW-DF2's by over 2 μB, so that energy may include the slab's own magnetism.", "The layer alone had the program's warning on its electronic state: unconfirmed state."]}, "run_times": ["a search for a fragment's layers with the learned potential PET-MAD (151 atoms): 4,336 s on 16 vCPUs (AMD EPYC).", "anneals by molecular dynamics, and relaxations with a learned potential, and not DFT (148 atoms): 65 s on one shared H100.", "relaxations with a learned potential, and not DFT (148 atoms): 2 s on one shared H100.", "rev-vdW-DF2 relaxation of a slab in our DFT code, 4 runs (148 atoms): 333 to 999 s each on 16 vCPUs (AMD EPYC).", "rev-vdW-DF2 single point on a slab in our DFT code, with a search for lower electronic states, 3 runs (148 to 187 atoms): 835 to 3,694 s each on 32 vCPUs (AMD EPYC, Intel Xeon).", "a search for a fragment's poses with the learned potential PET-MAD (187 atoms): 3,282 s on 16 vCPUs (AMD EPYC).", "a search for a step's saddles with the learned potential PET-MAD (187 atoms): 3,467 s on 16 vCPUs (AMD EPYC).", "rev-vdW-DF2 search for a saddle and its ends in our DFT code, with the learned potential PET-MAD choosing the steps (187 atoms): 5,926 s on 16 vCPUs (Intel Xeon).", "r²SCAN+rVV10 single point on a slab in our DFT code, with a search for lower electronic states, 2 runs (148 to 187 atoms): 904 to 6,270 s each on 32 vCPUs (AMD EPYC, Intel Xeon).", "optB88-vdW single point on a slab in our DFT code, with a search for lower electronic states, 2 runs (148 to 187 atoms): 424 to 524 s each on 32 vCPUs (AMD EPYC).", "RPBE single point on a slab in our DFT code, with a search for lower electronic states, 2 runs (148 to 187 atoms): 312 to 1,261 s each on 32 vCPUs (AMD EPYC, Intel Xeon).", "rev-vdW-DF2 single point on a slab in our DFT code, with a search for lower electronic states (148 atoms): 471 s on 16 vCPUs (AMD EPYC).", "a run of our DFT code that needed more memory (187 atoms): 343 s on 16 vCPUs (AMD EPYC).", "rev-vdW-DF2 force constants of an adsorbate by finite differences in our DFT code, 7 runs (187 atoms): 1,579 to 3,942 s each on 16 vCPUs (AMD EPYC, Intel Xeon)."]}